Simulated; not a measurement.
{"formula": "Sr2VO4", "space_group": "P2_1/c", "property": "magnetic ordering temperature, exchange couplings and magnons", "method": {"name": "r²SCAN+U (U = 1 eV on V) fit to collinear orders' energies, with a classical Monte Carlo", "program": "The DFT code and UppASD 6.0.2", "known_error": "On oxides and fluorides with a U it was mostly too low, and came within a quarter of the measured ordering temperature for 7 of 9 in our first test but only 1 of 11 in a second, where it gave 0.1 to 2 times the measured one, and it was far too high for a ferromagnetic iodide."}, "notes": ["These values belong to the calculated collinear order, which may well not be the real one, and another order would have others.", "The couplings are from the energies of collinear orders, with the relaxed crystal held. 21 runs were made, in cells of up to 56 atoms. The k-meshes have 12 to 24 points.", "The model leaves out anisotropy, which can hold a collinear order against a small gain.", "The Curie–Weiss temperature is much rougher than an ordering temperature, and can have the wrong sign where couplings compete.", "A coupling's neighbours are the number of such pairs that an atom of its first site has, on average.", "With the same couplings, quantum spins S would have mean-field and Curie–Weiss temperatures (S + 1)/S times as large as these classical ones.", "With a U the couplings and magnons may still be too strong. Classical spins order too low, which can hide that in the temperature.", "The remaining notes are on the crystal's structure and ground state.", "r²SCAN+U can choose the wrong magnetic order, or give one to a crystal that really has none.", "A U can give moments to a compound with one d electron that really has none, as it does the metal SrVO₃, and VO₂, whose ions really pair."], "caution": "Some of these results are doubtful; see the notes after them.", "structure": {"cell": {"a": 5.978, "b": 7.307, "c": 10.887, "beta": 116.88}, "sites": [["Sr", "4e", 0.012, 0.0061, 0.2996], ["Sr", "4e", 0.2965, 0.6536, 0.568], ["V", "4e", 0.3513, 0.218, 0.5835], ["O", "4e", 0.1404, 0.1641, 0.1332], ["O", "4e", 0.2694, 0.5148, 0.0719], ["O", "4e", 0.2783, 0.1619, 0.9249], ["O", "4e", 0.3159, 0.7398, 0.814]], "relaxed_in": "r²SCAN+U (U = 1 eV on V)", "starting_structure": "a guess, made by putting other elements into another crystal's structure, and relaxing or resizing it with learned potentials"}, "values": {"neel_temperature_K": null, "mean_field_temperature_K": null, "curie_weiss_temperature_K": 2.0, "model_keeps_the_order": false, "magnon_bandwidth_meV": null, "mean_spins_with_what_they_induce_μB": {"V": 1.0}, "chief_couplings": [{"pair": "V–V", "distance_Å": 4.42, "neighbours": 1, "spins": "opposed", "J_meV": -0.58}, {"pair": "V–V", "distance_Å": 4.88, "neighbours": 2, "spins": "parallel", "J_meV": 0.18}, {"pair": "V–V", "distance_Å": 4.92, "neighbours": 1, "spins": "opposed", "J_meV": -0.01}, {"pair": "V–V", "distance_Å": 5.14, "neighbours": 1, "spins": "opposed", "J_meV": 0.09}, {"pair": "V–V", "distance_Å": 5.46, "neighbours": 2, "spins": "opposed", "J_meV": 0.18}, {"pair": "V–V", "distance_Å": 5.57, "neighbours": 1, "spins": "opposed", "J_meV": -0.01}, {"pair": "V–V", "distance_Å": 5.98, "neighbours": 2, "spins": "parallel", "J_meV": 0.11}, {"pair": "V–V", "distance_Å": 6.01, "neighbours": 2, "spins": "opposed", "J_meV": -0.01}, {"pair": "V–V", "distance_Å": 7.49, "neighbours": 2, "spins": "parallel", "J_meV": 0.0}, {"pair": "V–V", "distance_Å": 7.61, "neighbours": 2, "spins": "parallel", "J_meV": 0.05}]}, "measured": ["Measured on Sr2VO4 (tetragonal, I4/mmm): Curie-Weiss temperature 47 K (polycrystal, Curie-Weiss fit above 100 K, SQUID magnetometry).", "Measured on Sr2VO4 (phase not stated): Curie-Weiss temperature -19.8 K (powder, fit 10-70 K, below the transition, 50 kOe, Curie-Weiss fit of susceptibility)."], "ground_state": {"method": "r²SCAN+U", "program": "dft", "energy_above_hull_meV_per_atom": 20, "magnetic_order": "antiferromagnetic", "kind_of_order_is_decided_in_this_method": false}, "notes_on_the_results": {"notes": ["They are fitted to E = −Σ J e·e over pairs of unit vectors, so a positive J favours parallel spins. There are 12 couplings, out to 8.7 Å, which take in those of longer bonds. Of the couplings, 2 are too small to tell from none, and taken as none. The fit has no separate term for one bond within that reach, at 7.82 Å, so its coupling is either missing or taken in by others. The fit misses the energies by 0.00 meV per spin, where those energies span 1.1 meV per spin.", "All of one atom's couplings add up to: V +0.84 meV. In such a sum each counts as positive where it favours this order. In the model, parallel spins lie 0.16 meV per spin above this order, with the structure held.", "Cooled in UppASD, the model ends in a spiral or canted state, 0.10 meV per spin below this order. That gain is 19.5% of the cooled state's energy. In that state the V–V pairs at 5.14 Å that are opposed in this order have a mean cosine of +0.93, and the V–V pairs at 5.46 Å that are opposed in this order have a mean cosine of +0.15.", "In a classical Monte Carlo (UppASD) the cooled state orders at 1.7 K, against 4.0 K in mean field. Since that state isn't the collinear order that was calculated, neither of its temperatures is given as a value.", "The remaining notes are on the crystal's structure and ground state.", "Another structure of this formula, a measured one (COD 1008477) in space group I4/mmm, lies 20 meV per atom below the crystal.", "The magnetic order is undecided, since the lowest states are too close to rank with confidence.", "The gap depends on the order: in r²SCAN+U and on the same k-points, another state, with a net moment of 1.0 μB per formula unit, has a gap that is 0.17 eV narrower."]}, "run_times": {"this_property": ["r²SCAN+U single point, 21 runs (spin-polarised): from 14 s (28 atoms, 24 k-points) to 30 s (56 atoms, 16 k-points) on 16 vCPUs (AMD EPYC), summing to 7.9 min.", "UppASD, classical Heisenberg Monte Carlo temperature scan with the model's ground state (4 spins and 32 couplings per cell, supercells of some thousands of spins): 50 s on 16 vCPUs (AMD EPYC).", "Together these used 2.3 vCPU-hours."]}}